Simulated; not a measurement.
{"formula": "Pt6Cu5Ge", "space_group": "Cmmm", "property": "relaxed structure and formation energy", "method": {"name": "r²SCAN", "program": "our DFT code", "known_error": "On alloys and other crystals with few anions or none in our tests, it missed measured formation enthalpies by 0.05 eV per atom and volumes by 1.5% on average. Its competing phases and elements may have used any of our builds. Put on one zero, their energies agreed within 0.13 meV per atom in nine of ten, but about one magnetic run in fifty ended in another state."}, "notes": ["A learned potential took the relaxation's first steps, and DFT finished it. No distortion of lower symmetry was looked for, except any that an order of spins or orbitals brings, so the crystal may be unstable against one.", "The values with spin–orbit coupling rest on a further run, with no atom moved. All the others leave it out. In our tests on six compounds, our DFT code and VASP differed by 0.01 eV per atom on average in the coupling's effect on the formation energy.", "The hull is built from a list of measured and predicted phases of these elements, in the same method. Most of those were relaxed by a learned potential and then loosely by DFT, which in a few left the potential's cell as it was.", "In our tests the cohesive energies of 22 transition metals missed by 0.4 eV per atom on average, and a compound carries its elements' errors in proportion.", "The states at the Fermi level are averaged over about 0.1 eV.", "A label such as Pt1 counts that element's sites, in the structure's order.", "The formation energy is relative to fcc Pt, fcc Cu and diamond Ge.", "Our list of phases has no other structure of this formula, so none was compared."], "values": {"formation_energy_eV_per_atom": -0.252, "energy_above_hull_meV_per_atom": 0, "cohesive_energy_eV_per_atom": 5.04, "band_gap_eV": 0.0, "states_at_fermi_level_per_eV_per_atom": 0.36, "unenhanced_sommerfeld_coefficient_mJ_per_K2_per_mol_of_atoms": 0.85, "density_g_per_cm3": 15.85, "volume_Å3_per_atom": 13.63, "magnetic_order": "none", "formation_energy_with_spin_orbit_eV_per_atom": -0.229, "band_gap_with_spin_orbit_eV": 0.0, "states_at_fermi_level_with_spin_orbit_per_eV_per_atom": 0.36, "dimensions_of_bonding": 3, "is_polar": false, "nearest_neighbours_Å": {"Pt–Cu": 2.57, "Pt–Ge": 2.58}, "neighbours": {"Pt1": "2 Ge at 2.58 Å, 6 Cu (2 at 2.66, 2 at 2.67 and 2 at 2.69 Å) and 4 Pt at 2.80 Å [cuboctahedron]", "Pt2": "7 Cu at 2.57 to 2.65 Å, 1 Ge at 2.63 Å and 4 Pt (2 at 2.80 and 2 at 2.83 Å) [cuboctahedron]", "Cu1": "8 Pt (4 at 2.61 and 4 at 2.69 Å) and 4 Cu at 2.80 Å [cuboctahedron]", "Cu2": "8 Pt (4 at 2.63, 2 at 2.65 and 2 at 2.67 Å) and 4 Cu (2 at 2.80 and 2 at 2.84 Å) [cuboctahedron]", "Cu3": "8 Pt (2 at 2.57, 4 at 2.64 and 2 at 2.66 Å), 2 Cu at 2.67 Å and 2 Ge at 2.89 Å [cuboctahedron]", "Ge": "8 Pt (4 at 2.58 and 4 at 2.63 Å) and 4 Cu at 2.89 Å [cuboctahedron]"}, "shortest_distances_of_other_pairs_Å": {"Ge–Ge": 3.98}, "lowest_mixture_of_other_formulas": [{"formula": "Pt4Cu3Ge", "space_group": "I4/mmm", "share_of_atoms": 0.667, "formation_energy_eV_per_atom": -0.27, "structure_is_from": "Alexandria"}, {"formula": "PtCu", "space_group": "R-3m", "share_of_atoms": 0.333, "formation_energy_eV_per_atom": -0.184, "structure_is_from": "the Materials Project"}], "energy_above_that_mixture_meV_per_atom": -10}, "structure": {"cell": {"a": 3.977, "b": 11.919, "c": 6.9}, "sites": [["Pt", "4k", 0, 0, 0.2615], ["Pt", "8n", 0, 0.3345, 0.2484], ["Cu", "2b", 0.5, 0, 0], ["Cu", "4i", 0, 0.165, 0], ["Cu", "4j", 0, 0.1755, 0.5], ["Ge", "2c", 0.5, 0, 0.5]], "relaxed_in": "r²SCAN", "before_relaxation": {"source": "a calculated one from the Alexandria database", "space_group": "Cmmm", "cell": {"a": 4.012, "b": 11.993, "c": 7.017}, "sites": [["Pt", "4k", 0, 0, 0.2609], ["Pt", "8n", 0, 0.3346, 0.2482], ["Cu", "2b", 0.5, 0, 0], ["Cu", "4i", 0, 0.1651, 0], ["Cu", "4j", 0, 0.1754, 0.5], ["Ge", "2c", 0.5, 0, 0.5]]}}, "notes_on_the_results": {"notes": ["The relaxed crystal is itself among the listed phases, one from Alexandria.", "No lower state came from starting with parallel spins."]}, "run_times": {"relaxation_and_ground_state": ["The learned potential PET-MAD, first guess at the structure, which DFT may not use (12 atoms): 9 s on 4 vCPUs (AMD EPYC).", "Our DFT code, r²SCAN single point, 5 runs (12 atoms): from 15 s (225 k-points, light settings) to 33 s (540 k-points) on 4 vCPUs (AMD EPYC), summing to 1.9 min.", "Our DFT code, r²SCAN relaxation (12 atoms, 240 k-points, 5 steps): 13 s on 16 vCPUs (AMD EPYC).", "Our DFT code, r²SCAN single point with band energies (12 atoms, 300 k-points, bands at 244 k-points): 18 s on 16 vCPUs (AMD EPYC).", "Our DFT code, r²SCAN single point with density of states (12 atoms, 144 k-points, 1,152-point k-mesh for the density of states): 11 s on 16 vCPUs (AMD EPYC).", "Our DFT code, r²SCAN+SOC single point with density of states (12 atoms, 144 k-points, 1,152-point k-mesh for the density of states): 47 s on 16 vCPUs (AMD EPYC).", "Together these used 32 vCPU-minutes."]}}